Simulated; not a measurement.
{"formula": "AlSb", "space_group": "P6_3mc", "property": "point defect", "of": {"defect": "O on Sb's site"}, "method": {"name": "DD-RSH-CAM supercell at one k-point, with the atoms held where r²SCAN+rVV10 left them after a search in PBEsol, and corrected for its size", "program": "Our DFT code for the hybrid's energies, with VASP 6.6.1 for the search and the defect's orbitals, our DFT code for the band gap and the permittivities, and pydefect 0.10.1 for the correction", "known_error": "Seventeen donors' levels were 0.19 eV from measured ones on average, but the six deeper than 0.1 eV were 0.4 off and the worst 1.7. Those checks against measurement, and any on this hybrid's levels in the notes, took its energies from VASP, and weren't repeated with our DFT code's, which are used here."}, "notes": ["Charges from +1 to −3 were calculated, in a supercell of 48 atoms whose images lie 11.2 Å apart. There, at one mean-value k-point, away from Γ, VASP relaxed 20 defect structures with PBEsol, and then, with r²SCAN+rVV10, the best at each charge that the defect held. A relaxation stops, often at its first step in the second functional, once it is predicted to gain under 4 meV more in the first or 8 meV in the second, and that gain is counted. One that runs out of steps may have up to 50 meV left. The size correction (after Kumagai and Oba) uses a static permittivity of 11.1 to 11.7 by axis.", "Only the nearest neighbours are listed, so longer bonds may be left out.", "The remaining notes are on the crystal's structure and ground state.", "The gap in r²SCAN+rVV10 is typically 20 to 30% too narrow, by our tests.", "With spin–orbit coupling a gap in r²SCAN+rVV10 is usually too narrow, so it needn't be nearer the real one than the gap without."], "structure": {"cell": {"a": 4.339, "c": 7.156}, "sites": [["Al", "2b", "1/3", "2/3", 0], ["Sb", "2b", "1/3", "2/3", 0.3736]], "relaxed_in": "r²SCAN+rVV10", "starting_structure": "a calculated one from the Materials Project"}, "values": {"host_band_gap_eV": 1.7, "stable_charges": [1, -1], "further_charges_may_be_stable": true, "transition_levels": [{"charges": "+1/-1", "above_valence_band_eV": 0.65, "below_conduction_band_eV": 1.05}]}, "ground_state": {"method": "r²SCAN+rVV10", "program": "our DFT code", "energy_above_hull_meV_per_atom": 7, "magnetic_order": "none"}, "notes_on_the_results": {"notes": ["VASP then ran DD-RSH-CAM on five of the defect's structures and on the perfect cell, with the atoms held. Those are the states that were stable in r²SCAN or might become so, and the hybrid hasn't tested any other charge. The valence-band top is the perfect cell's highest level, moved by r²SCAN's step from its k-point to the true top, and the gap of 1.7 eV is DD-RSH-CAM's by our DFT code. These values leave out spin–orbit coupling, which narrows the ground state's gap by 0.22 eV. DD-RSH-CAM's share of exact exchange falls from 100% at short range to 10% at long range, which is the inverse of the crystal's electronic permittivity, and is half way between at 0.4 Å. Our DFT code then ran each of VASP's DD-RSH-CAM supercells again, with its own PAW files, starting from VASP's spins, and sought no other spin. The hybrid's energies and forces, the potentials for its size corrections and the perfect cell's levels are all our DFT code's. VASP's runs give only the shapes and heights of the defect's orbitals, which decide whether a state counts, and the atoms' shares of the spin.", "As the Fermi level rises through the gap, the defect's charge goes from +1 to −1. (+1/−1) lies 0.65 eV above the valence-band top and 1.05 eV below the conduction-band bottom. It takes more than one electron at once, but there the charge 0 lies 0.06 eV higher, so near that a negative U isn't shown.", "Counting from the valence-band top, the study from r²SCAN+rVV10's energies, in HSE06's gap of 1.6 eV, has (+1/−1) at 0.58 eV; (−1/−2) at 1.62 eV. That puts (+1/−1) 1.06 eV and (−1/−2) 0.02 eV below HSE06's conduction-band bottom.", "At a charge of +1, it has 3 Al at 1.93 Å, where Sb had 4 Al at 2.67 Å (of which 1 Al is now 3.97 Å away), and lies 0.7 Å off the site. At a charge of −1, it has 3 Al at 1.87 to 1.96 Å, where Sb had 4 Al at 2.67 Å (of which 1 Al is now 3.29 Å away), and lies 1.0 Å off the site, and one Al atom has moved 1.2 Å towards the defect's site.", "The remaining notes are on the crystal's structure and ground state.", "The crystal lies 7 meV per atom above another structure of this formula, a measured one (COD 9008832) in space group F-43m."]}, "run_times": {"this_property": ["Our DFT code, r²SCAN DFPT permittivity and Born charges with their ground state (4 atoms, 245 k-points, 600-point k-mesh for the density and further k-points of its own for the field's response): 35 s on 4 vCPUs (AMD EPYC).", "Our DFT code, RPA@r²SCAN dielectric matrix at one q-point with its ground state (4 atoms, 2×2×2 k-mesh, 1,047 empty bands, 150 eV screening cutoff): 19 s on 16 vCPUs (Intel Xeon).", "Our DFT code, DD-RSH-CAM single point (4 atoms, 144 k-points): 11 s on 16 vCPUs (Intel Xeon).", "Our DFT code, DD-RSH-CAM's screened stand-in single point with band energies (4 atoms, 144 k-points, bands at 1 k-point): 21 s on 16 vCPUs (Intel Xeon).", "Our DFT code, r²SCAN single point, 2 runs (4 atoms): 5 s (108 k-points) and 6 s (486 k-points) on 4 vCPUs (AMD EPYC).", "Our DFT code, r²SCAN single point with band energies, 3 runs (4 atoms): from 5 s (108 k-points, bands at 23 k-points) to 9 s (196 k-points, bands at 4 k-points) on 4 vCPUs, summing to 22 s.", "Our DFT code, HSE06 single point with band energies (4 atoms, 144 k-points, bands at 1 k-point): 10 s on 16 vCPUs (AMD EPYC).", "Our DFT code, r²SCAN DFPT Γ-point phonons, permittivity and Born charges with their ground state (4 atoms, 245 k-points, 600-point k-mesh for the density and further k-points of its own for the field's response): 1.9 min on 4 vCPUs (Intel Xeon).", "pydefect, finite-size charge corrections, 28 runs: 2 to 3 s each on 4 vCPUs, summing to 70 s.", "Our DFT code, DD-RSH-CAM single point of a supercell, 6 runs (48 atoms, 1 k-point): from 3.4 min to 12 min (spin-polarised) on 4 vCPUs (Intel Xeon), summing to 39 min.", "Its runs, timed or not, include those on the perfect crystal, and the semilocal search for the defect's structures."]}}